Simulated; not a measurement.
{"step": "Rh(Cp)* → Rh(cyclo[CCHCHCHCH])* + H*", "abbreviations": {"Cp": "cyclopentadienyl, C5H5"}, "face": "Rh(111)", "about": "Part of a network of reactions for the thermal atomic layer deposition of Rh on itself. The slab was cut from the crystal at rev-vdW-DF2's lattice (a = 3.811 Å), and is 6.6 Å thick, with its lowest 50% of atoms held. In rev-vdW-DF2's tests of this slab with Cl, CO and an adatom, a finer k-mesh than the energies' moved an energy of adsorption by up to 0.01 eV (0.6%), a wider cell (where the site was the same) by 0.04 eV (2.1%), and more held layers by 0.06 eV (3.0%), where the percentages are of those energies' mean size. The clean slab has no moment in rev-vdW-DF2, but r²SCAN+rVV10 has a magnetic state that is 3 meV an atom lower, which isn't used.", "method": "Plane-wave PAW DFT in our DFT code. rev-vdW-DF2 made the structures and vibrations, from starts that learned potentials proposed, and r²SCAN+rVV10, optB88-vdW and RPBE are single points on those structures. optB88-vdW is close kin to rev-vdW-DF2, so their agreement shows little, and RPBE has no dispersion, so it binds large fragments too weakly. A star marks what is adsorbed. Each fragment is alone in its cell on a clean face, where a film that grows is crowded and rough. Energies are electronic, with no zero-point energy unless they say so. The slab is Rh64, with its lowest 32 atoms held, in a cell of 1.01 nm² by 25 Å, with a dipole correction. Its k-mesh is 2×2 shifted for structures and 3×3 shifted for energies, which are extrapolated from a Gaussian smearing of 0.2 eV. Each energy had a search for lower electronic states. rev-vdW-DF2's also tested for a magnet, and the other methods have spin only where it found one. Wavenumbers are with the slab held still, so by the reduced mass the stretch of a bond to one of its atoms is too low, by up to about half where that atom is much the lighter. Reactants and products are each at their lowest found, and apart, from runs that aren't among those timed here. Atoms count as bonded within 1.22 times the sum of their covalent radii plus 0.1 Å, and hollows of different stacking aren't told apart.", "search": "The learned potential PET-MAD began 18 scans and 40 guesses with the bonds half made, and refined the lowest, which it also tried at 24 other places. Another learned potential climbed from 32 copies of the lowest tops. DFT tried 1 of the lowest paths, and a lower one may exist. Moves between sites and conformers are taken to be faster than the step. One calculator jumped between all these structures, which is the likely cause of any warning on its trajectory's energy.", "known_errors": ["Against 15 barriers of small molecules on Ru, Rh, Ir and NiAl, derived from measurements (three are those of functionals that match molecular beams, one of them RPBE), the mean absolute error was 0.41 eV (46% of the mean size) in rev-vdW-DF2, 0.50 (55%) in r²SCAN+rVV10, 0.35 (39%) in optB88-vdW and 0.16 (18%) in RPBE. On average rev-vdW-DF2 put the 7 from the gas 0.56 eV (77%) too low, the 5 splittings on the surface 0.29 eV (31%) too low and the 3 recombinations 0.28 eV (22%) too high. In rev-vdW-DF2, 29 differences between them of over 0.2 eV (0.87 on average) were 58% off, and 86% had the right sign. So rev-vdW-DF2 missed our pass mark (0.2 eV and 25%, with differences under 50% off and 85% right in sign). RPBE met it. Trends between faces are barely tested. No measured case had a halogen, a precursor or a large ligand, or was on Mo or a silicide.", "In all 26 whole reactions that were checked against tabulated enthalpies (of metal halides, carbonyls and RuO₄), all four methods put the way from the gaseous precursor to the film too far uphill, by a mean 1.6 to 1.9 eV a molecule (47% to 57% of the mean size). Their spread doesn't show this error, and how it's shared among the steps is unknown.", "A random 162 steps were searched again on PET-MAD alone, about three times as hard and from another seed. In rev-vdW-DF2 its top was over 0.1 eV lower (about 14% of a typical barrier) in 24, and that much higher in 11. Only 10 of the lower ones were converged saddles that lead to the products, and those were at most 0.5 eV lower.", "As a test of the program alone, VASP made r²SCAN+rVV10 single points on the same structures for 1099 steps of smaller fragments without spin. Its barriers differed from our DFT code's by a mean 0.004 eV (0.6% of their mean size), and by at most 0.03."], "outcome": "The top is a saddle that was converged on DFT's forces, with a negative curvature along its mode. DFT relaxations from its two sides gave the structures before and after it. Those could stop at 0.05 eV/Å, so either may be a shelf and no true minimum.", "top_above_the_reactants_eV": {"rev-vdW-DF2": 1.13, "r²SCAN+rVV10": 1.13, "optB88-vdW": 1.23, "RPBE": 1.47, "range": "0.34 eV, 27% of their mean size (0.10 eV without RPBE)"}, "reaction_energy_eV": {"rev-vdW-DF2": -0.08, "r²SCAN+rVV10": -0.23, "optB88-vdW": 0.07, "RPBE": 0.65, "range": "0.88 eV, 342% of their mean size (0.30 eV without RPBE)", "signs": "differ"}, "rates": {"about": "By transition-state theory, at kT/h over the highest in free energy of the top and the two sides, with no tunnelling, diffusion or count of equivalent paths. Where two fragments meet, a constant is per site, and is to be multiplied by both coverages. The adsorbate's atoms vibrate harmonically on a rigid slab, with imaginary modes and those under 50 cm⁻¹ raised to that, which understates the entropy of what is loosely bound.", "°C": [200, 300, 400], "forward": {"rev-vdW-DF2_zero_point_change_to_the_top_eV": -0.19, "rev-vdW-DF2_prefactor_over_the_top_at_300_°C_per_s": "2.7e+12", "log10_rate_constant_per_s": {"rev-vdW-DF2": [2.3, 4.1, 5.4], "r²SCAN+rVV10": [2.3, 4.1, 5.4], "optB88-vdW": [1.2, 3.2, 4.7], "RPBE": [-1.3, 1.2, 2.9], "range": [3.6, 2.9, 2.5], "range_without_RPBE": [1.1, 0.9, 0.7]}}, "backward": {"rev-vdW-DF2_zero_point_change_to_the_top_eV": -0.01, "rev-vdW-DF2_prefactor_over_the_top_at_300_°C_per_s": "9.8e+13", "log10_rate_constant_per_s": {"rev-vdW-DF2": [1.1, 3.4, 5.1], "r²SCAN+rVV10": [-0.5, 2.1, 3.9], "optB88-vdW": [1.6, 3.9, 5.4], "RPBE": [5.3, 6.9, 8.0], "range": [5.8, 4.8, 4.1], "range_without_RPBE": [2.1, 1.8, 1.5]}}}, "in_rev-vdW-DF2": {"apart": {"Rh(Cp)*": "Rh to 3 Rh", "Rh(cyclo[CCHCHCHCH])*": "Rh to 3 Rh; C to 1 Rh (×5)", "H*": "H to 3 Rh"}, "along_the_path": {"before": {"eV_against_the_top_on_the_structures_mesh": -1.13, "parting_C4–H5_Å": 1.09, "bonded": "Rh to 3 Rh"}, "top": {"eV_against_the_top_on_the_structures_mesh": 0.0, "parting_C4–H5_Å": 1.54, "bonded": "Rh to 3 Rh; C to 1 Rh; H to 1 Rh"}, "after": {"eV_against_the_top_on_the_structures_mesh": -0.55, "parting_C4–H5_Å": 2.77, "bonded": "Rh to 3 Rh; C to 1 Rh; H to 3 Rh"}}, "at_the_top": {"bonds_to_the_slab_Å": {"Rh1–Rh(s)": [2.57, 2.58, 2.58], "C4–Rh(s)": [2.06], "H5–Rh(s)": [1.62]}, "own_bonds_Å": {"Rh1–C2": 2.19, "Rh1–C4": 2.17, "C2–C4": 1.47, "Rh1–C6": 2.2, "C4–C6": 1.46, "Rh1–C8": 2.25, "C6–C8": 1.43, "Rh1–C10": 2.25, "C2–C10": 1.43, "C8–C10": 1.43}, "bader_charge_e": 0.14, "bader_charges_e": {"Rh1": 0.23, "C2": -0.07, "C4": -0.15, "C6": -0.07, "C8": -0.08, "C10": -0.08}, "work_function_eV": {"clean": 5.43, "with_it": 4.32}, "d_band_centre_of_the_bonded_atoms_when_clean_eV": -1.77, "largest_move_of_a_slab_atom_Å": 0.3, "wavenumbers_cm-1": "788i 45 55 77 139 176 214 302 308 361 384 507 551 764 774 798 799 852 868 977 1013 1036 1083 1144 1250 1298 1368 1374 1821 3115 3117 3141 3154", "structure_Å": "Rh1 0.00 0.00 2.01; C2 0.81 1.83 2.92; H3 0.47 2.83 2.66; C4 1.87 1.10 2.21; H5 3.14 1.84 1.76; C6 1.99 -0.17 2.92; H7 2.71 -0.95 2.67; C8 1.05 -0.21 3.99; H9 0.91 -1.04 4.68; C10 0.32 1.02 3.99; H11 -0.47 1.30 4.68; Rh(s) -1.51 -0.83 0.09; Rh(s) -0.19 1.56 -0.04; Rh(s) 1.24 -0.90 -0.05; Rh(s) 2.53 1.49 0.30"}}, "doubts": ["Some of these results are doubtful; see the notes after them."], "notes_on_the_results": {"doubts": ["Rh(cyclo[CCHCHCHCH])* has a ring that lies on the slab, and holds its Rh by only one carbon, so it's well on the way to splitting."]}, "run_times": ["a search for a fragment's poses with the learned potential PET-MAD (75 atoms): 527 s on 16 vCPUs (AMD EPYC).", "a search for a step's saddles with the learned potential PET-MAD (75 atoms): 555 s on 16 vCPUs (AMD EPYC).", "rev-vdW-DF2 search for a saddle and its ends in our DFT code, with the learned potential PET-MAD choosing the steps (75 atoms): 566 s on 16 vCPUs (AMD EPYC).", "rev-vdW-DF2 relaxation of a slab in our DFT code (64 atoms): 27 s on 16 vCPUs (AMD EPYC).", "rev-vdW-DF2 single point on a slab in our DFT code, with a search for lower electronic states, 3 runs (64 to 75 atoms): 18 to 452 s each on 16 vCPUs (AMD EPYC).", "r²SCAN+rVV10 single point on a slab in our DFT code, with a search for lower electronic states, 2 runs (64 to 75 atoms): 101 to 213 s each on 16 vCPUs (AMD EPYC).", "optB88-vdW single point on a slab in our DFT code, with a search for lower electronic states, 2 runs (64 to 75 atoms): 40 to 65 s each on 16 vCPUs (AMD EPYC).", "RPBE single point on a slab in our DFT code, with a search for lower electronic states, 2 runs (64 to 75 atoms): 29 to 49 s each on 16 vCPUs (AMD EPYC).", "searches for saddles and their ends with a learned potential, and not DFT (75 atoms): 15 s on one shared H100.", "rev-vdW-DF2 force constants of an adsorbate by finite differences in our DFT code, 2 runs (75 atoms): 683 to 901 s each on 16 vCPUs (AMD EPYC)."]}